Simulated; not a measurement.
{"material": "amorphous Hf₀.₆Al₀.₄O₁.₈ on monolayer MoTe₂", "family": "amorphous insulators on monolayer channels", "design": {"channel": "MoTe2", "host": "Hf", "guest": "Al", "share": 0.4, "nitrogen": 0}, "what": "band alignment of amorphous Hf₀.₆Al₀.₄O₁.₈ and monolayer MoTe₂, as the mean of 16 stacks", "method": "A stack is periodic, with one perfect trigonal prismatic sheet of 12 formula units between the two faces of a film of the insulator. The film was melted and quenched alone by the learned potential PET-MAD, with every mass set to 25 u, and four hydrogens on each face, which extra anions balance (two H₂O in an oxide). Restraints kept it within 21 Å, the anions apart, and each hydrogen on an anion near its face. That potential, with D3's dispersion, laid the sheet on the film and set the stack's height. Then r²SCAN+rVV10 relaxed its atoms for up to about eight steps at Γ, and r²SCAN at one other k-point lined up the sheet and the film's middle by the potentials at their atoms. The insulator's edges are medians over 6 cells of the glass alone, which PET-MAD quenched and r²SCAN relaxed. They are from PBE0 with 1/ε∞ of exact exchange, in one snapshot of PET-MAD's zero-point and 300 K vibrations. The sheet is cut from the 2H crystal, as r²SCAN+rVV10 relaxes that. Its edges are the free sheet's in HSE06, each moved as spin–orbit coupling moves r²SCAN's. The code is our DFT code, but for the crystal, the spin–orbit shifts and the glass's ε∞, which are VASP's. The optical permittivity is from r²SCAN in VASP.", "check_against_measurements": {"summary": "This method failed its check, against 20 barriers for holes by photoemission on MoS₂ and WS₂ of one or more layers. A change of insulator was 1.31 eV off (root mean square), where 0.5 was allowed and predicting no change gives 1.28. The values were 1.0 eV off, and the worst, one each of TiO₂ and ZnO, 2.5 eV. Three changes of channel on silica were 0.95 eV off, against 0.57. Six conduction edges by internal photoemission were from 0.4 eV too low to 1.4 eV too high. These figures are from before hydrogen was tethered to the anions in the melt. The channel's gap, which the barrier for electrons subtracts, is unchecked, as are the density, the permittivity and the bonds.", "properties": {}}, "caveats": ["The barriers rest on the dipoles of the film's faces, which the potential and the assumed amount of hydrogen set, and the standard errors leave that out. The potential feels no long-range field, and nothing keeps a film unpolarised. So a stack's barriers are for the film's middle, between faces whose own can differ by 2 eV. An insulator that is grown on a sheet may meet it quite differently, and its screening of the sheet's gap isn't included.", "A stack has a gap if r²SCAN gives it over 0.3 eV at its one k-point. The others are averaged in, and the mean is unsound if they are the majority.", "By our own rule, a cell is partly crystallised if its cations' strongest Bragg peak is over half a perfect crystal's. Glassy ones have 0.15 to 0.4 of it, and some lie between.", "The hybrid's gaps of these glasses can miss those of real films by about 2 eV either way. Silica's is 9.9 eV against a measured 8.9 (Afanas'ev and Stesmans, 2000).", "The quick quench leaves defects in some films, such as molecules of water, or silicon with under four anions."], "percent_of_stacks_with_a_gap": 100.0, "channel_gap_ev": 1.373, "values": {"electron_barrier_ev": 1.986, "hole_barrier_ev": 3.224, "insulator_gap_ev": 6.584, "density_g_cm3": 6.799, "optical_permittivity": 3.499}, "standard_errors_of_sampling": {"electron_barrier_ev": 0.092, "hole_barrier_ev": 0.087, "insulator_gap_ev": 0.091, "density_g_cm3": 0.069, "optical_permittivity": 0.038}, "standard_deviation_between_stacks_ev": 0.258, "with_the_glass_edges_from": {"r2scan": {"electron_barrier_ev": 1.262, "hole_barrier_ev": 2.017}, "hse06": {"electron_barrier_ev": 1.608, "hole_barrier_ev": 2.762}, "dielectric_dependent_pbe0_at_rest": {"electron_barrier_ev": 2.095, "hole_barrier_ev": 3.388}}, "partly_crystallised_but_counted_with_the_rest": {"stacks": "0 of 16", "cells_of_the_glass": "0 of 6"}, "estimate_for_four_sheets": {"how": "No such stack was calculated. Four free sheets' edges are placed by the potentials at their outermost sheet's atoms, in the monolayer's line-up. They are from a 6×6 k-mesh, which can widen the gap by about 0.1 eV.", "electron_barrier_ev": 2.006, "hole_barrier_ev": 3.217, "channel_gap_ev": 1.36}, "definitions": "The barrier for holes is the channel's valence edge less the insulator's, and that for electrons is the insulator's conduction edge less the channel's. By our own rule, the glass's valence edge passes over one filled level for every 20 anions, which in oxides usually puts it 0.2 to 0.7 eV under the highest, and with nitrogen can put it further. Its conduction edge passes over up to as many empty levels that are spread over fewer than ten atoms.", "run_times": ["r²SCAN and HSE06 on the channel in our DFT code, 2 runs (3 to 12 atoms): 17 to 235 s each on 16 vCPUs (AMD EPYC, Intel Xeon).", "melt, quench and vibrations of the glass with PET-MAD, 6 runs (112 atoms): 1,629 to 2,533 s each on 4 vCPUs (AMD EPYC).", "r²SCAN relaxation of the glass in our DFT code, 6 runs (112 atoms): 223 to 724 s each on 16 vCPUs (AMD EPYC, Intel Xeon).", "levels of the glass in our DFT code, once with HSE06 and twice with dielectric-dependent PBE0, 6 runs (112 atoms): 414 to 774 s each on 16 vCPUs (AMD EPYC, Intel Xeon).", "melt and quench of the film with PET-MAD, 16 runs (152 atoms): 2,379 to 5,106 s each on 4 vCPUs (AMD EPYC).", "relaxation of the sheet on the film with PET-MAD and D3, 16 runs (188 atoms): 574 to 881 s each on 4 vCPUs (AMD EPYC).", "r²SCAN+rVV10 relaxation of the stack in our DFT code, 16 runs (188 atoms): 121 to 443 s each on 16 vCPUs (AMD EPYC, Intel Xeon)."]}